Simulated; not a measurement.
{"title": "Electromigration barriers: the Ir adatom on Ir(311)", "crystal": {"formula": "Ir", "structure": "fcc", "space group": "Fm-3m (225)", "r²SCAN conventional cell's edges in Å, and its angles": [3.845, 3.845, 3.845, 90.0, 90.0, 90.0]}, "face": "An ideal cut, bare and relaxed, with no search for a reconstruction.", "method": "Plane-wave PAW DFT, in a periodic slab of 72 atoms, 9.1 Å thick, with its lowest layers held, about 15 Å of vacuum and a dipole correction, at the perfect crystal's lattice at 0 K, with no spin–orbit coupling or zero-point energy. The learned potential PET-MAD proposed the starting structures, and gives none of the values. Structures and vibrations are r²SCAN's, without spin, with 0.25 eV of Gaussian smearing and k-points about 0.20 Å⁻¹ apart. Energies are single points on an interpolated mesh that is twice as fine, extrapolated from 0.15 eV of smearing to none, each with a search for lower electronic and magnetic states at 0.30 Å⁻¹. PBEsol and RPBE take those structures, scaled to their own volumes of the crystal. The smooth cutoff's middle is 570 eV in r²SCAN and 360 eV in the others.", "lab_check": "This method missed its lab check. The main method differed from 11 measured barriers of a metal's own adatom, on faces of Al, Cu, Ir, Rh and W, by 22% on average (9 too high), and gave no value for 1 more. Our limit for passing is 20%. Vacancies, formation energies and compounds' faces are unchecked.", "our_tests": "In r²SCAN, on pure metals, larger slabs moved 47 defects' easiest barriers on average by 5% of their mean size (0.29 eV at most, and 8 by over 10%), their formation energies by 10% (0.22 eV, and 22), and 39 activation energies by 4% (0.28 eV, and 7). Denser k-points moved barriers and activation energies by under 1% on average, and δD's prefactor by up to twofold. Compounds' faces weren't tested so. A search can miss a lower form or route. ", "about": "As this defect travels it carries 1 Ir atom with it. A migration barrier is the highest saddle of the lowest route found on which the defect advances without end, over the lowest form that has the same atoms, which needn't lie on that route. How much it carries depends on its number too, so the activation energy adds its formation energy, with atoms taken from or given to the bulk. δD is its number per area in equilibrium, with its vibrations' entropy, times its diffusion coefficient and an atom's volume, on a terrace with no steps or thermal expansion. Neither δD nor the activation energy is given where it forms for under 0.15 eV in this slab, since a face with so cheap a defect wouldn't stay as it was cut. Rates are from classical harmonic transition-state theory, with the forms in equilibrium with each other, and are poor for barriers under about 0.15 eV. All methods use r²SCAN's vibrations of all the free atoms, in which any mode under 0.7 THz counts as that, but for a saddle's unstable one. Diffusion is that of a walk on the listed hops. A hop with no prefactor of its own takes that of r²SCAN's limiting one, and a form with no vibrations of its own takes the entropy of r²SCAN's lowest. The walk's count of parallel paths can be threefold off. The temperatures stand for a working chip, an accelerated test and the hottest step in making its wiring, at zero pressure. The current's force isn't calculated here. Lengths are in Å, volumes in Å³, charges in e and moments in μB. Bader charges are rough, and are left out where the program found their basins unstable.", "search": {"about": "The potential tried the extra atom's hops, alone and in exchange with a neighbour. The defect could have at most two further misplaced atoms or empty sites, within about 5 Å, and no deeper than 1.6 Å. It sought no saddle over 7 eV. r²SCAN screened the likely hops by single points, and refined the lowest routes by climbing-image elastic bands.", "on the potential": {"forms": 3, "elastic bands": 59}, "in r²SCAN": {"single points": 8, "relaxations": 3, "elastic bands": 4}}, "formation energy of its lowest form, eV": {"r²SCAN": 0.53, "PBEsol": 0.6, "RPBE": 0.47, "spread": "0.13 eV, or 25% of their mean size"}, "supercell": [[5.4376, 9.0173, 0.0], [-5.4376, 9.0173, 0.0], [0.0, 0.0, 24.0]], "top layers of the clean face, in r²SCAN": {"Ir": {"mean Bader charge": -0.04}}, "forms, with energies over each method's lowest": [{"form": 1, "energy, eV": {"r²SCAN": 0.0, "PBEsol": 0.0, "RPBE": 0.0}, "in r²SCAN": {"parts": [{"part": "Ir adatom", "height over the top": 1.09, "straight beneath": "no atom", "neighbours": {"Ir": "2 at 2.52, 2 at 2.61, 1 at 2.69"}, "Bader charge": -0.08}], "structure": {"elements, in order": "Ir73", "positions": [[0.0, 10.6568, 6.5], [-1.3594, 12.7062, 7.6593], [-1.3594, 10.2469, 8.8186], [0.0, 12.2963, 9.9779], [1.3594, 15.1654, 6.5], [0.0, 17.2148, 7.6593], [0.0, 14.7555, 8.8186], [-4.0782, 7.7876, 9.9779], [1.3594, 6.1481, 6.5], [0.0, 8.1975, 7.6593], [0.0, 5.7382, 8.8186], [1.3594, 7.7876, 9.9779], [2.7188, 10.6568, 6.5], [1.3594, 12.7062, 7.6593], [1.3594, 10.2469, 8.8186], [2.7188, 12.2963, 9.9779], [-1.3594, 6.1481, 6.5], [-2.7188, 8.1975, 7.6593], [-2.7188, 5.7382, 8.8186], [-1.3594, 7.7876, 9.9779], [-2.7188, 10.6568, 6.5], [1.3594, 3.6889, 7.6593], [-4.0782, 10.2469, 8.8186], [-2.7188, 12.2963, 9.9779], [-1.3594, 15.1654, 6.5], [2.7188, 8.1975, 7.6593], [2.7188, 5.7382, 8.8186], [4.0782, 7.7876, 9.9779], [0.0, 1.6395, 6.5], [-1.3594, 3.6889, 7.6593], [4.0782, 10.2469, 8.8186], [0.0, 3.279, 9.9779], [0.0024, 9.8449, 11.1131], [-1.359, 11.8923, 12.2753], [-1.3541, 9.4591, 13.4096], [0.0135, 11.4752, 14.6515], [-2.7028, 9.002, 15.6279], [1.3594, 14.3514, 11.115], [-0.0015, 16.4079, 12.2733], [0.0018, 13.9916, 13.4175], [-4.0778, 6.9729, 14.661], [-1.3343, 13.5057, 15.6034], [1.3594, 5.3357, 11.1189], [0.0023, 7.3814, 12.2839], [-0.002, 4.9393, 13.417], [1.3595, 6.9257, 14.6662], [-1.3843, 4.4882, 15.6034], [2.7165, 9.8449, 11.1131], [1.3594, 11.9028, 12.2606], [1.3595, 9.4767, 13.41], [2.7051, 11.4752, 14.6517], [0.0152, 8.9624, 15.5833], [-1.3624, 5.3335, 11.1199], [-2.7172, 7.3907, 12.2733], [-2.7203, 4.9745, 13.4174], [-1.3644, 6.9625, 14.6774], [1.3595, 13.4923, 15.5841], [-2.7201, 9.8411, 11.1183], [1.3595, 2.8815, 12.26], [-4.0781, 9.4532, 13.3931], [-2.661, 11.4743, 14.6427], [-0.0155, 18.0187, 15.6277], [-1.3564, 14.3508, 11.1199], [2.7164, 7.3815, 12.284], [2.7211, 4.9395, 13.4167], [4.0834, 6.9624, 14.678], [1.3598, 4.4266, 15.6247], [0.0013, 0.8239, 11.1181], [-1.3596, 2.8751, 12.2754], [4.0731, 9.4591, 13.4097], [-0.0573, 2.4574, 14.6424], [2.7038, 8.9625, 15.5833], [1.3595, 1.9452, 16.6647]]}}}, {"form": 2, "energy, eV": {"r²SCAN": 0.91, "PBEsol": 0.95, "RPBE": 0.83}, "in r²SCAN": {"parts": [{"part": "Ir adatom", "height over the top": 1.3, "straight beneath": "Ir, 2.4 down", "neighbours": {"Ir": "1 at 2.42, 2 at 2.57, 1 at 2.80"}}]}}], "hops, with energies likewise": [{"hop": 1, "from form": 2, "to form": 1, "moves": ["Ir goes 1.52 Å"], "saddle, eV": {"r²SCAN": 1.0, "PBEsol": 1.01, "RPBE": 0.91}, "r²SCAN Vineyard prefactor from form 1, THz": 6.9}, {"hop": 2, "from form": 1, "to form": 2, "moves": ["Ir goes 2.65 Å, from off the sites to Ir's site", "Ir goes 2.64 Å, from Ir's site to off the sites"], "saddle, eV": {"r²SCAN": 1.61, "PBEsol": 1.82, "RPBE": 1.51}, "r²SCAN Vineyard prefactor from form 1, THz": 7.6}, {"hop": 3, "from form": 2, "to form": 1, "moves": ["Ir goes 3.87 Å"], "saddle, eV": {"r²SCAN": 1.58, "PBEsol": 1.84, "RPBE": 1.42}, "r²SCAN Vineyard prefactor from form 1, THz": 4.6}], "directions": {"along [0-11]": {"the hops in one period of r²SCAN's route, each in some orientation and sense": [1, 1], "limiting hop": {"r²SCAN": 1, "PBEsol": 1, "RPBE": 1}, "migration barrier, eV": {"r²SCAN": 1.0, "PBEsol": 1.01, "RPBE": 0.91, "spread": "0.10 eV, or 11% of their mean size"}, "activation energy, with its formation, eV": {"r²SCAN": 1.53, "PBEsol": 1.61, "RPBE": 1.38, "spread": "0.24 eV, or 16% of their mean size"}, "rates": {"r²SCAN unstable mode, i THz": 1.8, "r²SCAN Vineyard prefactor from form 1, in the fixed cell, THz": 6.9, "log10 of the passages over one such saddle each way, per second, over the number of defects in the lowest form": {"100 °C": {"r²SCAN": -0.6, "PBEsol": -0.8, "RPBE": 0.6, "spread": 1.4}, "300 °C": {"r²SCAN": 4.1, "PBEsol": 3.9, "RPBE": 4.9, "spread": 1.0}, "400 °C": {"r²SCAN": 5.4, "PBEsol": 5.3, "RPBE": 6.0, "spread": 0.7}}}, "log10 of the defect's own diffusion coefficient at 300 °C, in cm²/s": {"r²SCAN": -11.4, "PBEsol": -11.5, "RPBE": -10.6}, "log10 of δD, in cm³/s": {"100 °C": {"r²SCAN": -31.1, "PBEsol": -32.2, "RPBE": -29.0, "spread": 3.2}, "300 °C": {"r²SCAN": -23.9, "PBEsol": -24.6, "RPBE": -22.5, "spread": 2.1}, "400 °C": {"r²SCAN": -21.9, "PBEsol": -22.5, "RPBE": -20.7, "spread": 1.8}}, "limiting saddle, in r²SCAN": {"moving atoms": [{"element": "Ir", "off the straight line": 0.02, "neighbours": {"Ir": "1 at 2.41, 1 at 2.55, 1 at 2.64, 1 at 2.89"}, "Bader charge": -0.08}], "structure": {"elements, in order": "Ir73", "positions": [[0.0, 10.6568, 6.5], [-1.3594, 12.7062, 7.6593], [-1.3594, 10.2469, 8.8186], [0.0, 12.2963, 9.9779], [1.3594, 15.1654, 6.5], [0.0, 17.2148, 7.6593], [0.0, 14.7555, 8.8186], [-4.0782, 7.7876, 9.9779], [1.3594, 6.1481, 6.5], [0.0, 8.1975, 7.6593], [0.0, 5.7382, 8.8186], [1.3594, 7.7876, 9.9779], [2.7188, 10.6568, 6.5], [1.3594, 12.7062, 7.6593], [1.3594, 10.2469, 8.8186], [2.7188, 12.2963, 9.9779], [-1.3594, 6.1481, 6.5], [-2.7188, 8.1975, 7.6593], [-2.7188, 5.7382, 8.8186], [-1.3594, 7.7876, 9.9779], [-2.7188, 10.6568, 6.5], [1.3594, 3.6889, 7.6593], [-4.0782, 10.2469, 8.8186], [-2.7188, 12.2963, 9.9779], [-1.3594, 15.1654, 6.5], [2.7188, 8.1975, 7.6593], [2.7188, 5.7382, 8.8186], [4.0782, 7.7876, 9.9779], [0.0, 1.6395, 6.5], [-1.3594, 3.6889, 7.6593], [4.0782, 10.2469, 8.8186], [0.0, 3.279, 9.9779], [0.0043, 9.8419, 11.1107], [-1.3432, 11.9034, 12.2503], [-1.3508, 9.4511, 13.3955], [0.0331, 11.4688, 14.6285], [-2.7355, 9.0771, 15.6361], [1.3604, 14.3537, 11.1181], [-0.0011, 16.3998, 12.2775], [-0.0077, 13.9857, 13.4467], [-4.0734, 6.9818, 14.6872], [-1.4008, 13.3968, 15.6647], [1.3597, 5.3298, 11.1222], [-0.0052, 7.3841, 12.2816], [-0.0043, 4.9641, 13.4283], [1.3483, 6.9401, 14.6667], [-1.3775, 4.4727, 15.5956], [2.7176, 9.8413, 11.1132], [1.3594, 11.9039, 12.2626], [1.358, 9.4704, 13.4133], [2.7079, 11.4667, 14.6675], [0.0104, 8.9844, 15.5939], [-1.3673, 5.337, 11.1157], [-2.7222, 7.3856, 12.273], [-2.7237, 4.9706, 13.4276], [-1.3761, 6.9869, 14.6806], [1.3528, 13.4813, 15.6009], [-2.723, 9.8368, 11.1135], [1.3537, 2.8832, 12.2523], [-4.0995, 9.4494, 13.4012], [-2.7119, 11.4672, 14.4553], [-0.0205, 17.9961, 15.6144], [-1.3584, 14.3467, 11.1225], [2.7146, 7.381, 12.2826], [2.7219, 4.9642, 13.4332], [4.0795, 6.9478, 14.6658], [1.353, 4.4223, 15.6329], [-0.0069, 0.8261, 11.1151], [-1.3564, 2.8813, 12.2779], [4.0726, 9.4562, 13.4222], [-0.0466, 2.4447, 14.6575], [2.7086, 8.9659, 15.5938], [2.3057, 2.3838, 16.8306]]}}}, "across [0-11]": {"the hops in one period of r²SCAN's route, each in some orientation and sense": [3, 1], "limiting hop": {"r²SCAN": 3, "PBEsol": 2, "RPBE": 3}, "migration barrier, eV": {"r²SCAN": 1.58, "PBEsol": 1.82, "RPBE": 1.42, "spread": "0.40 eV, or 25% of their mean size"}, "activation energy, with its formation, eV": {"r²SCAN": 2.11, "PBEsol": 2.42, "RPBE": 1.89, "spread": "0.53 eV, or 25% of their mean size"}, "rates": {"r²SCAN unstable mode, i THz": 1.3, "r²SCAN Vineyard prefactor from form 1, in the fixed cell, THz": 4.6, "prefactor in a method with another limiting hop or lowest form, from r²SCAN's vibrations of those, as used, THz": {"PBEsol": 7.6}, "log10 of the passages over one such saddle each way, per second, over the number of defects in the lowest form": {"100 °C": {"r²SCAN": -8.6, "PBEsol": -11.7, "RPBE": -6.5, "spread": 5.2}, "300 °C": {"r²SCAN": -1.2, "PBEsol": -3.1, "RPBE": 0.2, "spread": 3.3}, "400 °C": {"r²SCAN": 0.9, "PBEsol": -0.7, "RPBE": 2.0, "spread": 2.7}}}, "log10 of the defect's own diffusion coefficient at 300 °C, in cm²/s": {"r²SCAN": -15.5, "PBEsol": -17.4, "RPBE": -14.3}, "log10 of δD, in cm³/s": {"100 °C": {"r²SCAN": -38.0, "PBEsol": -42.0, "RPBE": -35.3, "spread": 6.7}, "300 °C": {"r²SCAN": -28.0, "PBEsol": -30.5, "RPBE": -26.3, "spread": 4.2}, "400 °C": {"r²SCAN": -25.2, "PBEsol": -27.4, "RPBE": -23.8, "spread": 3.6}}, "limiting saddle, in r²SCAN": {"moving atoms": [{"element": "Ir", "off the straight line": 0.66, "neighbours": {"Ir": "2 at 2.35, 1 at 3.24"}, "Bader charge": -0.1, "moment": 1.09}], "structure": {"elements, in order": "Ir73", "positions": [[0.0, 10.6568, 6.5], [-1.3594, 12.7062, 7.6593], [-1.3594, 10.2469, 8.8186], [0.0, 12.2963, 9.9779], [1.3594, 15.1654, 6.5], [0.0, 17.2148, 7.6593], [0.0, 14.7555, 8.8186], [-4.0782, 7.7876, 9.9779], [1.3594, 6.1481, 6.5], [0.0, 8.1975, 7.6593], [0.0, 5.7382, 8.8186], [1.3594, 7.7876, 9.9779], [2.7188, 10.6568, 6.5], [1.3594, 12.7062, 7.6593], [1.3594, 10.2469, 8.8186], [2.7188, 12.2963, 9.9779], [-1.3594, 6.1481, 6.5], [-2.7188, 8.1975, 7.6593], [-2.7188, 5.7382, 8.8186], [-1.3594, 7.7876, 9.9779], [-2.7188, 10.6568, 6.5], [1.3594, 3.6889, 7.6593], [-4.0782, 10.2469, 8.8186], [-2.7188, 12.2963, 9.9779], [-1.3594, 15.1654, 6.5], [2.7188, 8.1975, 7.6593], [2.7188, 5.7382, 8.8186], [4.0782, 7.7876, 9.9779], [0.0, 1.6395, 6.5], [-1.3594, 3.6889, 7.6593], [4.0782, 10.2469, 8.8186], [0.0, 3.279, 9.9779], [0.001, 9.8419, 11.1187], [-1.364, 11.9008, 12.2766], [-1.3639, 9.4804, 13.4203], [0.0144, 11.4713, 14.6348], [-2.7188, 8.9584, 15.5948], [1.3738, 14.3558, 11.0855], [0.0065, 16.3981, 12.2673], [0.0036, 13.9709, 13.4081], [-4.0746, 6.9635, 14.6463], [-1.2221, 13.5037, 15.7021], [1.3558, 5.3318, 11.1214], [-0.0065, 7.3808, 12.2673], [-0.0036, 4.9536, 13.4081], [1.3513, 6.9328, 14.6527], [-1.3788, 4.4535, 15.5652], [2.7188, 9.8426, 11.1153], [1.3634, 11.899, 12.2624], [1.3574, 9.4524, 13.4149], [2.7188, 11.4448, 14.6613], [0.0001, 8.9647, 15.5872], [-1.3738, 5.3386, 11.0855], [-2.7188, 7.3897, 12.2644], [-2.7188, 4.9686, 13.3944], [-1.363, 6.9635, 14.6463], [1.3788, 13.4708, 15.5652], [-2.7188, 9.8447, 11.1173], [1.364, 2.8835, 12.2766], [-4.0737, 9.4804, 13.4203], [-2.7188, 11.4845, 14.6338], [-0.0001, 17.982, 15.5872], [-1.3558, 14.3491, 11.1214], [2.7188, 7.3842, 12.2733], [2.7188, 4.9572, 13.421], [4.0864, 6.9329, 14.6527], [1.2221, 4.4864, 15.7021], [-0.001, 0.8246, 11.1187], [-1.3634, 2.8817, 12.2624], [4.0802, 9.4524, 13.4149], [-0.0144, 2.454, 14.6348], [2.7188, 8.9586, 15.5858], [2.7188, 4.0588, 17.4586]]}}}}, "repeated in a wider and thicker slab of 165 sites, with no vibrations": {"formation energy, eV": {"r²SCAN": 0.41, "PBEsol": 0.48, "RPBE": 0.36}, "migration barrier, eV": {"along [0-11]": {"r²SCAN": 1.04, "PBEsol": 1.05, "RPBE": 0.95}, "across [0-11]": {"r²SCAN": 1.62, "PBEsol": 1.8, "RPBE": 1.5}}}, "for reference, copper's adatom on (111), calculated alike": {"migration barrier, eV": {"r²SCAN": 0.05, "PBEsol": 0.05, "RPBE": 0.05}, "activation energy, with its formation, eV": {"r²SCAN": 0.94, "PBEsol": 0.99, "RPBE": 0.75}}, "doubts": ["Some of these results are doubtful; see the notes after them."], "notes_on_the_results": {"doubts": ["The search found other magnetic states, lower by up to 0.08 eV in r²SCAN. Their energies are used, but their structures weren't relaxed again. r²SCAN tends to overstate metals' magnetism."]}, "run_times": ["r²SCAN relaxation of the crystal, and its stresses in each functional, in the DFT code (1 atoms): 17 s on 16 vCPUs (AMD EPYC).", "r²SCAN relaxation of the clean face in the DFT code, 2 runs (9 to 11 atoms): 25 to 69 s each on 16 vCPUs (AMD EPYC, Intel Xeon).", "r²SCAN relaxation, 3 runs (72 to 73 atoms): 84 to 178 s each on 16 vCPUs (AMD EPYC, Intel Xeon).", "r²SCAN single point, with a search for lower electronic states, in the DFT code (72 atoms): 692 s on 16 vCPUs (AMD EPYC).", "PBEsol single point, with a search for lower electronic states, in the DFT code, 13 runs (72 to 166 atoms): 14 to 42 s each on one H100.", "RPBE single point, with a search for lower electronic states, in the DFT code, 13 runs (72 to 166 atoms): 17 to 43 s each on one H100.", "r²SCAN vibrations in the DFT code (72 atoms): 68 s on one H100.", "search for forms and paths on a learned potential, 2 runs (73 to 166 atoms): 929 to 1,738 s each on 16 vCPUs (AMD EPYC).", "r²SCAN single points on proposed structures in the DFT code, 4 runs (73 to 166 atoms): 11 to 36 s each on one H100.", "r²SCAN climbing-image elastic band in the DFT code, 2 runs (73 atoms): 1,514 to 2,033 s each on 16 vCPUs (AMD EPYC, Intel Xeon).", "r²SCAN relaxation, 6 runs (73 to 166 atoms): 15 to 25 s each on one H100.", "r²SCAN climbing-image elastic band in the DFT code, 7 runs (73 to 166 atoms): 56 to 165 s each on one H100.", "r²SCAN single point, with a search for lower electronic states, in the DFT code, 12 runs (73 to 166 atoms): 37 to 118 s each on one H100.", "r²SCAN vibrations, for some of the atoms, in the DFT code, 10 runs (73 atoms): 186 to 276 s each on one H100.", "RPBE single point, with a search for lower electronic states, in the DFT code, in which at least one calculation stopped for want of memory, 2 runs (166 atoms): 1,382 to 1,759 s each on 16 vCPUs (Intel Xeon 6975P-C, Intel Xeon Platinum 8488C)."]}